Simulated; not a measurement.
{"property": "capture of carriers at a defect's level", "host": "rock-salt MgO", "formula": "MgO", "space_group": "Fm-3m", "defect": "Re on a site of Mg", "symbol": "Re_Mg", "level": "(+1/0)", "series": ["Capture at the levels of Re_Mg in rock-salt MgO", "Capture at the (+1/0) level of Re_Mg in rock-salt MgO, alone and with a neighbouring defect", "Capture at the (+1/0) level of defects on a site of Mg in rock-salt MgO", "Capture at the (+1/0) level of Re on a cation's site, in several hosts"], "method": "Every value is calculated by DFT, and not measured, in our plane-wave PAW DFT code. Each is under its method's name: the screened hybrid HSE06; DD-r²SCAN, which is r²SCAN with a share of 1/ε∞ = 0.333 of unscreened exact exchange; the middle-range hybrid HISS; or plain r²SCAN, whose gap is too narrow. The cell has 160 sites, on r²SCAN's lattice, with one mean-value k-point and smooth cutoffs centred on 510 eV (HSE06 and HISS) and 540 eV (DD-r²SCAN and r²SCAN). Each charge's start came from a search of many sites, shapes and spins in r²SCAN and HSE06. HSE06 relaxed those starts. To find two states that a downhill path joins, one charge's structure is then given the other charge and relaxed. Each method relaxed both states at those spins, and followed each along the line through the minima, with closed shells kept unpolarised. Lower electronic states were searched for at both minima's structures, and not at the other points. The points take a looser SCF tolerance than the default, which moved a test's energy by under 0.2 meV. Where the carrier leaves its orbital on the defect, the difference of the two curves is extended as a straight line. Levels have Kumagai and Oba's correction (Phys. Rev. B 89, 195205), and count from that method's own band edges. The ions beyond the cell are added, as a second vibration that a point charge displaces, to the relaxation energies, Huang–Rhys factors, light, barriers and cross-sections. Cross-sections follow Alkauskas, Yan and Van de Walle (Phys. Rev. B 90, 075202), on each method's anharmonic curves. All take HSE06's electron–phonon coupling with the bands within 26 meV of the edge, uncorrected for the cell's charge, and a point charge's Sommerfeld factor at HSE06's harmonic mean mass. That analysis is by our own code. There is no spin–orbit coupling, dispersion term, vibrational entropy or narrowing of the gap by vibrations.", "lab_check": {"result": "This kind missed most of the marks that were set before it was compared with measurements. Only its levels passed. The figures are HSE06's, mostly for Si, Ge and GaN, and no gate oxide or silicon nitride was checked.", "levels": "Passed in HSE06 and DD-r²SCAN, and missed in the other two. 55 of 57 were found, and missed by 0.13 eV on average (10% of the gap), and by up to 0.67. DD-r²SCAN's missed by 0.13, HISS's by 0.18 and r²SCAN's by 0.28. Differences within a host missed by 0.14 eV, which is 90% of their mean size, though those over 0.2 eV had the right sign in 93% of pairs. The only three in oxides (Ga₂O₃ and ZnO) were all about 0.4 eV too shallow (34 to 71% of their depth). HSE06's gaps of GaN and AlN are 8% too narrow, and the other hybrids' 5 to 16% too wide. Oxides' gaps may be further off.", "relaxation_energies": "Missed. 20 were too large by 0.17 eV on average (53% of the measured mean), as an offset and not a factor, and the other hybrids' were larger still. In GaN about 0.07 eV of that comes from how the measured ones are defined. Changes within a host were good to 28%, and those over 0.1 eV had the right sign in 96% of pairs. Ten phonon energies were 37% too low, largely as they leave out the ions beyond the cell.", "light": "Missed. All 16 energies were too low, by 0.45 eV on average (17%; DD-r²SCAN's missed by 12% and HISS's by 11%) and by up to 1.3 in ZnO, though changes over 0.2 eV within a host all had the right sign. Ten widths in GaN were within 11% on average, but their order was unreliable.", "cross_sections": "Missed badly. 30 of 44 got a value. The 16 that release under three times their relaxation energy were off by a median factor of 10, and by up to 10⁵. The other 14 were off by a median factor of about 6,000, and by up to 10¹⁰ or more, nearly all too low, as were all 7 at attractive centres.", "barriers": "Missed. The cross-sections' own had a value for only 11, which missed by 0.02 eV on average, or as much as their size. Of the 16 classical barriers on the curves, 8 were under 0.1 eV, and the rest were 0.12 to 2.3 eV. So a high barrier or a small cross-section here doesn't show that the real capture is slow."}, "known_error": "A random sample, of 69 levels of 25 defects, was repeated in HSE06 in a cell about twice as large, at one k-point. In gaps over 2 eV the levels moved by 0.3% of the gap on average, the relaxation energies by 1.5% of their mean and the barriers by 5% of theirs. In narrower gaps those were 1.3%, 7% and 27%, the last mostly in a few cases. Cross-sections typically moved under twofold, but at worst by over 10⁵ (in Ge). By the later, fuller set of those repeats, about one in nine distances between the minima, and one in seven Huang–Rhys factors, moved by 10% or more. Searching 26 crossings in all coordinates changed their barriers by about 20% of their mean, and lowered 5 by over 0.1 eV. In a small cell, VASP's HSE06 repeated 172 sums of the two relaxation energies to 0.3% of their mean in the wider gaps, and to 0.5% in the narrower. In one more it ended in another electronic state, and was 55% higher. A barrier that rests on an extended curve is rough. Searching 47 defects again, with three times the random moves, found a state that was over 0.1 eV lower at 5 of their 154 stable charges (3%), all in oxides.", "definitions": "Q is the mass-weighted distance along the straight line from the higher charge's minimum (x = 0) to the lower's (x = 1). A charge's relaxation energy is its energy at the other's structure above its own minimum. Its phonon energy is from the cell's curvature along Q about that minimum, and its Huang–Rhys factor counts the phonons in its relaxation. A barrier on the curves is the least classical energy at which the two states meet, with the carrier at its band's edge. Tunnelling or a crossing off the line can make a real activation energy far lower, and a repulsive centre's field adds to it. Marcus's is (released − λ)²/4λ, for the mean relaxation energy λ, where the two are within twofold. A capture is inverted if it releases more than the final charge's relaxation energy. Light's energies are vertical ones, between the level and that band's edge. They're given where they lie in the gap and both charges keep the carrier on the defect, and don't show that it glows. A width is at half height, for a Gaussian. It takes one vibration along the line for all those in the cell, and so is narrower than they would give wherever soft and stiff ones both take part. A cross-section is for direct capture by many phonons alone, into one final structure, and is the coefficient over √(3kT/m), with the density-of-states mass. It leaves out capture through excited or hydrogen-like states, other vibrations, Auger capture and light, so a real one can be far larger. The carrier is taken to be in its band, though many oxides trap holes by themselves. A host's atom between the sites, with an empty site beside it, has sometimes just swung aside by about 1 Å, with its bonds whole. A small v is a vacancy.", "notes_with_values_in_HSE06_unless_they_name_another_method": ["Some of these results are doubtful; see the notes after them."], "band_gap_eV": {"HSE06": 6.54, "DD-r²SCAN": 8.62, "HISS": 7.81, "r²SCAN": 5.69}, "level_above_valence_band_eV": {"HSE06": 4.62, "DD-r²SCAN": 5.78, "HISS": 5.31, "r²SCAN": 3.88}, "distance_between_the_minima_u½Å": {"HSE06": 1.08, "DD-r²SCAN": 1.1, "HISS": 1.09, "r²SCAN": 1.08}, "longest_move_of_an_atom_Å": {"HSE06": 0.1, "DD-r²SCAN": 0.1, "HISS": 0.1, "r²SCAN": 0.1}, "part_of_each_relaxation_energy_from_ions_beyond_the_cell_eV": 0.42, "states": [{"charge": 1, "net_spin_μB": 2, "structure_in_HSE06": "One Re lies on a 6-fold site of Mg, with 6 O at 2.06 to 2.13 Å.", "relaxation_energy_eV": {"HSE06": 1.2, "DD-r²SCAN": 1.29, "HISS": 1.27, "r²SCAN": 1.17}, "phonon_energy_meV": {"HSE06": 77, "DD-r²SCAN": 79, "HISS": 79, "r²SCAN": 76}, "Huang_Rhys_factor": {"HSE06": 15.0, "DD-r²SCAN": 16.0, "HISS": 15.0, "r²SCAN": 15.0}}, {"charge": 0, "net_spin_μB": 1, "structure_in_HSE06": "One Re lies on a 6-fold site of Mg, with 6 O at 2.16 to 2.22 Å.", "relaxation_energy_eV": {"HSE06": 1.21, "DD-r²SCAN": 1.27, "HISS": 1.28, "r²SCAN": 1.17}, "phonon_energy_meV": {"HSE06": 75, "DD-r²SCAN": 77, "HISS": 78, "r²SCAN": 75}, "Huang_Rhys_factor": {"HSE06": 15.0, "DD-r²SCAN": 16.0, "HISS": 16.0, "r²SCAN": 15.0}}], "electron_capture": {"reaction": "Re_Mg(+1) + e⁻ → Re_Mg(0)", "centre": "attractive", "energy_released_eV": {"HSE06": 1.92, "DD-r²SCAN": 2.84, "HISS": 2.5, "r²SCAN": 1.82}, "barrier_rests_on_an_extended_curve_in": "HSE06, DD-r²SCAN and HISS", "Marcus's_barrier_eV": {"HSE06": 0.11, "DD-r²SCAN": 0.48, "HISS": 0.29, "r²SCAN": 0.09}, "emitted_light_eV": {"HSE06": 0.71, "DD-r²SCAN": 1.57, "HISS": 1.22, "r²SCAN": 0.64}, "absorbed_light_that_frees_the_carrier_eV": {"HSE06": 3.13, "DD-r²SCAN": 4.13, "HISS": 3.77, "r²SCAN": 2.99}, "no_cross_section": "No usable electron–phonon coupling was obtained."}, "hole_capture": {"reaction": "Re_Mg(0) + h⁺ → Re_Mg(+1)", "centre": "neutral", "energy_released_eV": {"HSE06": 4.62, "DD-r²SCAN": 5.78, "HISS": 5.31, "r²SCAN": 3.88}, "barrier_rests_on_an_extended_curve_in": "HSE06, HISS and r²SCAN", "barrier_on_the_curves_eV": {"DD-r²SCAN": "over 2.5", "HISS": "over 2.5"}, "Marcus's_barrier_eV": {"HSE06": 2.4, "DD-r²SCAN": "over 2.5", "HISS": "over 2.5", "r²SCAN": 1.56}, "emitted_light_eV": {"HSE06": 3.41, "DD-r²SCAN": 4.49, "HISS": 4.04, "r²SCAN": 2.71}, "its_width_at_0_K_eV": {"DD-r²SCAN": 0.76}, "absorbed_light_that_frees_the_carrier_eV": {"HSE06": 5.83, "DD-r²SCAN": 7.05, "HISS": 6.59, "r²SCAN": 5.05}, "no_cross_section": "No usable electron–phonon coupling was obtained."}, "agreement_between_methods": {"the_level_lies": {"in the gap's upper half": "HSE06, DD-r²SCAN, HISS and r²SCAN"}, "the_lower_barrier_on_the_curves_is": {"the electron's": "HSE06, DD-r²SCAN, HISS and r²SCAN"}, "the_electron's_capture_is": {"inverted": "HSE06, DD-r²SCAN, HISS and r²SCAN"}, "the_hole's_capture_is": {"inverted": "HSE06, DD-r²SCAN, HISS and r²SCAN"}, "range_of_λ_among_the_hybrids_as_percent_of_its_mean": 6}, "atoms_in_HSE06": {"orbital_that_takes_the_carrier": "By Löwdin's projections at x = 0.5 and one k-point, which can make like atoms differ, it has 84% on Re1 (mostly d), and 0% on the half of the atoms that is furthest from the defect.", "bonds_and_near_distances_that_change_most_Å_from_+1_to_0": ["O1–Mg2 2.178 → 2.065", "O2–Mg1 2.178 → 2.066", "O1–Re1 2.058 → 2.159", "O2–Re1 2.058 → 2.159", "O5–Re1 2.131 → 2.219", "O4–Re1 2.131 → 2.219"], "columns": "atom | place at x = 0, in Å from the defect's middle | move to x = 1, in Å | moments at x = 0 and 1, in μB | Bader charges likewise", "nearest_atoms": ["Re1 | 0.00 0.00 0.00 | 0.00 0.00 0.00 | 1.52 0.77 | 1.66 1.08", "O1 | 0.00 2.06 0.00 | 0.00 0.10 0.00 | 0.10 0.04 | -1.58 -1.63", "O2 | 0.00 -2.06 0.00 | 0.00 -0.10 0.00 | 0.10 0.04 | -1.58 -1.63", "O3 | 0.00 0.00 -2.13 | 0.00 0.00 -0.03 | 0.04 0.04 | -1.60 -1.63", "O4 | 2.13 0.00 0.00 | 0.09 0.00 0.00 | 0.04 0.00 | -1.60 -1.65", "O5 | -2.13 0.00 0.00 | -0.09 0.00 0.00 | 0.04 0.00 | -1.60 -1.65", "O6 | 0.00 0.00 2.13 | 0.00 0.00 0.03 | 0.04 0.04 | -1.60 -1.63", "Mg1 | 0.00 -4.24 0.00 | 0.00 0.01 0.00 | 0.00 0.00 | 1.74 1.74", "Mg2 | 0.00 4.24 0.00 | 0.00 -0.01 0.00 | 0.00 0.00 | 1.74 1.74"]}, "curves_in_HSE06": {"columns": "x | Q in u½Å | the cell's energy in eV above its own minimum, of Re_Mg(+1) | of Re_Mg(0). Brackets mark a point that the curve leaves out, as one charge's electrons are changing their state there or before it, and a dash one that wasn't obtained.", "points": ["-1.71 | -1.85 | 2.610 | –", "-1.27 | -1.37 | 1.409 | –", "-0.84 | -0.91 | 0.607 | –", "-0.41 | -0.45 | 0.144 | (1.548)", "0.00 | 0.00 | 0.000 | (0.792)", "0.25 | 0.27 | 0.051 | 0.452", "0.50 | 0.54 | 0.204 | 0.200", "0.75 | 0.81 | 0.455 | 0.050", "1.00 | 1.08 | (0.782) | 0.000", "1.42 | 1.53 | (1.509) | 0.139", "1.87 | 2.02 | – | 0.600", "2.33 | 2.52 | – | 1.401", "2.81 | 3.04 | – | 2.604"]}, "host_crystal": {"primitive_cell_Å": ["2.1019 -2.1019 0.0000", "-2.1019 0.0000 -2.1019", "2.1019 2.1019 0.0000"], "supercell_matrix": [[1, 4, 5], [-1, -2, 3], [3, -2, -1]], "nearest_image_Å": 12.6, "means_over_directions_in_r²SCAN": {"optical_permittivity": 3.01, "static_permittivity": 9.8, "mean_longitudinal_optical_phonon_meV": 89}, "masses_of_one_band_and_valley_in_HSE06": {"electron": {"density_of_states": 0.36, "harmonic_mean": 0.36}, "hole": {"density_of_states": 2.3, "harmonic_mean": 0.86}}}, "notes_on_the_results": {"notes_with_values_in_HSE06_unless_they_name_another_method": ["In HSE06, DD-r²SCAN, HISS and r²SCAN the carrier changes its orbital on the defect between the minima. The curves keep to one orbital, so barriers beyond that change are less sure."]}, "run_times": ["HSE06 relaxation and search for lower electronic states in our DFT code, 3 runs (160 atoms): 38 to 42 s each on one H100.", "HSE06 in our DFT code: both charges' relaxations, the points of both curves, and the searches for lower electronic states (160 atoms): 324 s on one H100.", "HSE06 relaxation of the perfect supercell, and band edges in the primitive cell, in our DFT code (160 atoms): 14 s on one H200.", "HSE06 electron–phonon couplings with the band edges in our DFT code (160 atoms): 88 s on one H100.", "DD-r²SCAN in our DFT code: both charges' relaxations, the points of both curves, and the searches for lower electronic states (160 atoms): 349 s on one H100.", "DD-r²SCAN relaxation of the perfect supercell, and band edges in the primitive cell, in our DFT code (160 atoms): 20 s on one H200.", "HISS in our DFT code: both charges' relaxations, the points of both curves, and the searches for lower electronic states (160 atoms): 307 s on one H100.", "HISS relaxation of the perfect supercell, and band edges in the primitive cell, in our DFT code (160 atoms): 35 s on one H200.", "r²SCAN in our DFT code: both charges' relaxations, the points of both curves, and the searches for lower electronic states (160 atoms): 1,299 s on 32 vCPUs (AMD EPYC 9755).", "r²SCAN relaxation of the perfect supercell, and band edges in the primitive cell, in our DFT code (160 atoms): 13 s on 32 vCPUs (AMD EPYC)."]}